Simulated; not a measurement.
{"formula": "K2Na2CeO4", "space_group": "C2/m", "property": "refractive index and optical absorption", "method": {"name": "r²SCAN by independent particles, moved to HSE06's gap, without excitons, local fields, phonons or spin–orbit coupling", "program": "dft", "known_error": "In our tests on 54 crystals with direct gaps over 1.2 eV, it missed the refractive index measured below the gap by 3% on average, while Abbe numbers were about a quarter too high, and absorption near the edge was often only half the measured."}, "notes": ["r²SCAN misplaces the f levels of Ce, so the transitions from or to them are unreliable.", "The onsets share the error of HSE06's gap. In our three tests on gaps that end in an empty f level, HSE06 without spin–orbit coupling lay 0 to 1.1 eV above the measured optical gap.", "Coordinates of k are in the reciprocal axes of the conventional cell.", "The remaining notes are on the crystal's structure and ground state.", "The gap in r²SCAN is typically 20 to 30% too narrow, by our tests."], "caution": "Some of these results are doubtful; see the notes after them.", "values": {"refractive_index_at_long_wavelengths": 1.77, "electronic_permittivity": 3.14, "refractive_index_at_589_nm": 1.83, "refractive_index_at_589_nm_by_polarisation": {"at 26° from c": 1.75, "along b": 1.83, "at 63° from a": 1.9}, "birefringence_at_long_wavelengths": 0.131, "birefringence_at_589_nm": 0.153, "abbe_number": 18, "onset_of_direct_absorption_at_1_per_μm_eV": 3.89, "onset_above_band_gap_eV": 0.17, "onset_of_direct_absorption_at_10_per_μm_eV": 4.12, "direct_absorption_at_589_nm_per_μm": 0, "efficiency_of_an_ideal_solar_cell_0.5_μm_thick_by_direct_absorption_percent": 0.2}, "structure": {"cell": {"a": 12.542, "b": 3.656, "c": 8.759, "beta": 127.1}, "sites": [["K", "4i", 0.1822, 0, 0.7928], ["Na", "4i", 0.3536, 0, 0.6153], ["Ce", "2a", 0, 0, 0], ["O", "4i", 0.198, 0, 0.2833], ["O", "4i", 0.4375, 0, 0.0997]], "relaxed_in": "r²SCAN", "starting_structure": "a calculated one from the Alexandria database"}, "ground_state": {"method": "r²SCAN", "program": "dft", "energy_above_hull_meV_per_atom": 8, "magnetic_order": "none"}, "notes_on_the_results": {"notes": ["Every transition is moved up by 1.13 eV, which makes the least direct gap 3.73 eV, as in HSE06. That is also its band gap, to within 0.02 eV.", "The transition across r²SCAN's least direct gap, at the zone-boundary point k = (1, 0, −0.5), is forbidden or nearly so: its Kane energy 2|p|²/m is under 0.01 eV. The first transition at that point whose mean Kane energy is 1 eV or more lies 2.81 eV higher.", "Some polarisation reaches 1 per μm at 3.83 eV, and at 4.04 eV all of them do, a spread of 0.20 eV. The first polarisation lies at 57° from c and the last at 26° from a, 84° apart.", "Up to 11 eV, the mean ε₂, smoothed by 0.1 eV, has peaks of 2.7 at 4.8 eV, 3.7 at 5.7 eV, 2.2 at 6.4 eV and 2.6 at 9.4 eV.", "Spin–orbit coupling, which is left out, narrows the band gap by 0.06 eV, and may move the onsets by as much."]}, "run_times": {"this_property": ["HSE06 single point with band energies (9 atoms, 81 k-points, bands at 5 k-points): 67 s on 16 vCPUs (AMD EPYC).", "r²SCAN single point with independent-particle optics (9 atoms, 120 k-points, 60-point k-mesh for the optics, 81 bands, k·p interpolation between the k-points): 46 s on 4 vCPUs (AMD EPYC).", "r²SCAN single point with independent-particle optics (9 atoms, 120 k-points, 1 k-point for the optics, 29 empty bands): 17 s on 4 vCPUs (AMD EPYC).", "Together these used 22 vCPU-minutes."]}}